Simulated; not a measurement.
{"formula": "AgZn2GaSe4", "space_group": "I-42m", "property": "point defect", "of": {"defect": "N on Se's site"}, "method": {"name": "r²SCAN supercell at one k-point, searched from several starting structures in PBEsol, corrected for its size, and set against HSE06's band edges", "program": "VASP 6.6.1, with our DFT code for the band edges and the permittivity, and pydefect 0.10.1 for the correction", "known_error": "Twenty-four acceptors' levels were 0.26 eV from measured ones on average, and mostly too deep, and localised holes were up to 0.8 eV too deep; formation energies were 0.5 eV off for Schottky and Frenkel pairs, nearly all in halides, and a like calculation of neutral oxygen vacancies was 0.8 eV off."}, "notes": ["Charges from +1 to −1 were calculated, in a supercell of 48 atoms whose images lie 10.8 Å apart. There, at one mean-value k-point, away from Γ, VASP relaxed ten defect structures with PBEsol, and then, with r²SCAN, the best at each charge that the defect held. A relaxation stops, often at its first step in the second functional, once it is predicted to gain under 4 meV more in the first or 8 meV in the second, and that gain is counted. One that runs out of steps may have up to 50 meV left. The size correction (after Kumagai and Oba) uses a static permittivity of 10.0 to 10.1 by axis.", "N₂ is taken as no richer than at 1000 K and 1 bar, and all else is at 0 K.", "Only the nearest neighbours are listed, so longer bonds may be left out.", "The remaining notes are on the crystal's structure and ground state.", "r²SCAN puts Cu's and Ag's filled d levels too high, so such a compound's gap is typically 0.6 to 1.1 eV too narrow, and can close."], "caution": "Some of these results are doubtful; see the notes after them.", "structure": {"cell": {"a": 5.823, "c": 11.212}, "sites": [["Ag", "2a", 0, 0, 0], ["Zn", "4d", 0, 0.5, 0.25], ["Ga", "2b", 0, 0, 0.5], ["Se", "8i", 0.2346, 0.2346, 0.3707]], "relaxed_in": "r²SCAN", "starting_structure": "a calculated one from the Materials Project"}, "values": {"host_band_gap_eV": 1.84, "stable_charges": [0, -1], "further_charges_may_be_stable": true, "transition_levels": [{"charges": "0/-1", "above_valence_band_eV": 0.25, "below_conduction_band_eV": 1.58}], "formation_energy_with_fermi_level_at_valence_band_top_eV": {"+1": 3.96, "0": 3.43, "-1": 3.68}, "formation_energy_with_fermi_level_in_mid_gap_eV": 2.76, "growth_for_these_energies": {"favours_the_defect": "most", "chemical_potentials_from_elements_at_0_K_eV": {"N": -1.03, "Se": -0.63}, "in_equilibrium_with": ["the phases into which the crystal would decompose, in its place", "elemental Ag", "N₂ gas at 1000 K and 1 bar", "solid ZnSe from the Materials Project", "solid AgGaSe₂ from the Materials Project", "solid ZnGa₂Se₄ from the Materials Project"]}, "unpaired_electrons": {"0": 1, "-1": 0}}, "ground_state": {"method": "r²SCAN", "program": "our DFT code", "energy_above_hull_meV_per_atom": 9, "magnetic_order": "none"}, "notes_on_the_results": {"notes": ["Aligned by the mean electrostatic potential, HSE06's valence-band top lies 0.36 eV below r²SCAN's, and its conduction-band bottom 0.22 eV above r²SCAN's, whose gap is 1.26 eV with the supercell's settings. Unless it is said below, a deep level stays put while those edges move, so its depth changes by that edge's shift.", "At the level (0/−1) the hole is localised on and around one Ag (one with 1 N and 3 Se neighbours). Its energy is taken from the orbital that it empties, in the distorted cell with that orbital filled, since r²SCAN would spread it out, and moves with the valence-band top from r²SCAN to HSE06. In our tests holes that spread this far over their neighbours came out 0.2 to 0.3 eV too deep in a cell of the usual size. So this acceptor may really be shallow. It isn't known whether the defect can turn positive, since no starting structure put a second hole into the first one's distortion.", "At a charge of −1, it has 1 Ga at 1.90 Å, 2 Zn at 1.96 Å and 1 Ag at 2.26 Å, where Se had 1 Ga at 2.42 Å, 2 Zn at 2.47 Å and 1 Ag at 2.62 Å. At a charge of 0 the defect has the localised hole. 31% of its orbital is on one Ag, with 20% on one N and 12% in all on two Se nearby. The Ag's bond to N, of 2.26 Å, shortens by 0.05 Å, and its 3 bonds to Se, of 2.74 Å, change by between −0.09 and +0.06 Å. The Ag moves 0.19 Å relative to those neighbours.", "At a charge of +1 it or the atoms near it can rearrange, but the best such structure that was found misses being stable by 0.53 eV where it comes nearest: it has 1 Ga at 1.99 Å, 1 Se at 2.02 Å and 2 Zn at 2.08 Å, where Se had 1 Ga at 2.42 Å, 2 Zn at 2.47 Å and 1 Ag at 2.62 Å (of which 1 Ag is now 4.12 Å away), and lies 1.1 Å off the site, and one Se atom has moved 0.9 Å towards the defect's site.", "These energies put the crystal 9 meV per atom above its competing phases of other formulas, which is within the functional's error, so it is taken as level with them, which narrows the chemical potentials' range or fixes them.", "The following capture's numbers are only for information, and aren't settled, since the carrier is loosely trapped, and in GaN such a one's emission came out 0.8 eV too low. At a charge of 0 the defect can capture an electron from the conduction-band bottom, which frees 1.58 eV. The atoms then move, by 2.8 amu^½ Å in mass-weighted distance, and give 0.18 eV to phonons, so the emission peaks at 1.40 eV. Of that relaxation, 0.08 eV is the correction for the cell's size, mostly for the ions' polarisation beyond it. The motion and its forces are only those within the cell. By the forces that set off that motion, the phonons' mean energy is 32 meV, and so the Huang–Rhys factor is 5.6. That makes the band 0.18 eV wide at half its height in the cold, and 0.24 eV at 300 K. The two states' parabolas cross 2.7 eV up, which is the classical barrier to capture without light. Any error in HSE06's gap passes into these energies.", "The remaining notes are on the crystal's structure and ground state.", "Learned potentials relaxed some other structures of this formula and put them higher, and DFT didn't calculate them, so one may still be lower."]}, "run_times": {"this_property": ["Our DFT code, r²SCAN single point (8 atoms, 75 k-points): 5 s on 4 vCPUs (Intel Xeon 6975P-C).", "Our DFT code, HSE06 single point (8 atoms, 75 k-points): 35 s on 16 vCPUs (AMD EPYC).", "Our DFT code, r²SCAN single point with band energies (8 atoms, 5×5×5 k-mesh, bands at 4 k-points): 9 s on 4 vCPUs (AMD EPYC).", "Our DFT code, r²SCAN DFPT Γ-point phonons, permittivity and Born charges with their ground state (8 atoms, 147 k-points, 8×8×8 k-mesh for the density and further k-points of its own for the field's response): 74 s on 16 vCPUs (AMD EPYC).", "pydefect, finite-size charge corrections, 12 runs: 2 to 3 s each on 4 vCPUs, summing to 25 s.", "Its runs, timed or not, include those on the perfect crystal, and any on an element, but not those behind its hull of competing phases."]}}